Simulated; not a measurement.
{"formula": "ScNi4Ir", "space_group": "F-43m", "property": "orbital make-up of the electronic states", "method": {"name": "r²SCAN, with Löwdin's projections of the states", "program": "our DFT code", "known_error": "In our tests on 61 crystals, our DFT code and VASP agreed within 0.05 eV on a centre and 1 point on a share nine times in ten, but another choice of orbitals often changes a share by 10 to 60% of itself, and typically moves a centre by 0.1 eV, or by 0.3 for an early metal's d and 0.7 for a metal's p."}, "notes": ["Our DFT code projects the states on free atoms' orbitals, made orthogonal by Löwdin's method, and our own script averages over energy, so counts and shares are approximate.", "A shell's centre is the mean energy of the middle 80% of its filled states, over all its element's atoms, and its marks are the means around their 10% and 90% points. Its count includes its share of the bonds, so a formally empty shell has one too.", "Energies are from the Fermi level, and states are counted down to −12 eV, or −17 for Sc 3d. A shell may have gaps between its marks, so its centre is a mean and needn't be a level. Weight in a distant band can pull a mark far out, and the centre too.", "Densities of states are of both spins, and are converged to about 5%, except beside narrow peaks and in dips. Those at the Fermi level are averaged over about 0.1 eV, so beside a steep edge they take in its tail.", "The rest of the states lies in shells that aren't named, such as most elements' outer s, or in no orbital, as between the atoms. Most metals' empty p shells aren't projected on, so their neighbours' counts and shares take in part of that weight.", "The d shell of Sc is wide enough to take in part of the neighbours' states, so its weight in the filled states and at the Fermi level can be too high.", "These states are calculated without spin–orbit coupling, which would split Ir 5d.", "The remaining notes are on the crystal's structure and ground state.", "r²SCAN can give a metal moments that are too large, or that the real one lacks, and can choose the wrong order."], "values": {"filled_shells": {"Sc 3d": {"electrons_per_atom": 2.0, "centre_eV": -2.49, "lower_mark_eV": -5.1, "upper_mark_eV": -0.4}, "Ni 3d": {"electrons_per_atom": 8.8, "centre_eV": -2.07, "lower_mark_eV": -4.0, "upper_mark_eV": -0.5}, "Ir 5d": {"electrons_per_atom": 8.1, "centre_eV": -2.65, "lower_mark_eV": -4.6, "upper_mark_eV": -0.5}}, "states_at_the_fermi_level_per_eV_per_atom": 1.13, "mean_states_per_eV_per_atom_in_ranges_from_the_fermi_level": {"−1.5 to 0 eV": 1.89, "−0.3 to 0 eV": 1.41, "0 to 0.3 eV": 0.75, "0 to 1.5 eV": 0.62}, "shares_at_the_fermi_level_percent": {"Ni 3d": 67, "Ir 5d": 18, "Sc 3d": 6, "the rest": 9}, "states_at_the_fermi_level_per_eV_per_atom_of_its_element": {"Sc 3d": 0.39, "Ni 3d": 1.14, "Ir 5d": 1.25}}, "structure": {"cell": {"a": 6.682}, "sites": [["Sc", "4a", 0, 0, 0], ["Ni", "16e", 0.6239, 0.6239, 0.6239], ["Ir", "4c", 0.25, 0.25, 0.25]], "relaxed_in": "r²SCAN", "starting_structure": "a calculated one from the Alexandria database"}, "ground_state": {"method": "r²SCAN", "program": "our DFT code", "energy_above_hull_meV_per_atom": 65, "magnetic_order": "ferromagnetic"}, "notes_on_the_results": {"notes": ["Within 1.5 eV of the Fermi level the density of states, per eV and atom and averaged over about 0.1 eV, is highest (2.45) at −0.50 eV. It stays above half of that from −1.43 to −0.03 eV. Within 1.5 eV of the Fermi level it is lowest (0.41) at +1.40 eV."]}, "run_times": {"this_property": ["Our DFT code, r²SCAN single point with density of states (6 atoms, 9×9×9 k-mesh, 17×17×17 k-mesh for the density of states, spin-polarised): 78 s on 4 vCPUs (AMD EPYC)."]}}